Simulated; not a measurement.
{"material": "amorphous Nb₇₈Ga₁₅Si₇ oxide", "nominal_atomic_percent": {"Ga": 4.52, "Nb": 23.53, "O": 69.83, "Si": 2.11}, "how_its_cells_were_made": "The learned potential PET-MAD-S 1.6 cooled 6 melts of about 100 atoms (starting temperature 3500 to 3800 K) at 76 to 83 K/ps, with its pressure corrected to DFT's, to 45% of their starting temperature, and then to 300 K in a few ps. VASP, in r²SCAN+rVV10 without spin, then relaxed each glass's atoms and volume at 0 K. Springs kept the hot anions from pairing. So fast a quench leaves more disorder than a real glass has, and the composition may really crystallise or unmix.", "cell": "Number 2 of 6. One cell's values scatter about the glass's.", "atoms_in_the_cell": {"Ga": 4, "Nb": 24, "O": 70, "Si": 2}, "structure": {"method": "A learned potential's quench, last relaxed in r²SCAN+rVV10 by our DFT code.", "cubic_cell_side_angstrom": 11.199, "positions_angstrom": {"Ga": [[2.29, 10.67, 7.5], [6.47, 7.1, 1.52], [0.64, 8.28, 3.32], [8.82, 8.54, 9.28]], "Nb": [[2.0, 0.97, 4.62], [8.98, 9.59, 1.64], [4.26, 3.81, 7.26], [10.91, 1.26, 2.41], [3.22, 11.2, 10.33], [2.42, 3.06, 0.9], [4.2, 5.71, 10.18], [7.1, 1.85, 6.2], [3.61, 8.24, 1.46], [0.67, 5.69, 9.45], [4.02, 9.34, 4.61], [10.77, 5.21, 1.78], [7.96, 6.25, 4.95], [5.42, 2.29, 3.16], [5.72, 10.42, 1.33], [8.78, 3.21, 3.58], [7.7, 9.9, 4.6], [0.48, 8.77, 11.09], [0.75, 2.46, 8.88], [10.8, 4.51, 6.47], [4.89, 5.94, 4.09], [2.39, 3.98, 4.32], [0.07, 8.12, 6.96], [7.94, 5.29, 10.54]], "O": [[5.45, 11.05, 10.52], [7.51, 3.26, 5.17], [7.19, 2.77, 2.58], [8.06, 8.12, 5.2], [0.4, 2.82, 7.11], [4.76, 9.41, 2.72], [3.71, 10.62, 8.68], [1.38, 0.47, 6.25], [3.21, 2.48, 5.24], [3.34, 1.78, 10.89], [8.9, 5.21, 0.86], [8.17, 7.93, 1.48], [7.34, 9.58, 9.11], [8.53, 6.72, 9.57], [1.68, 0.86, 8.97], [1.14, 9.3, 7.79], [6.65, 6.55, 3.31], [3.69, 4.48, 0.22], [3.44, 0.02, 3.99], [7.54, 10.52, 0.4], [9.89, 0.22, 1.33], [5.86, 9.68, 5.0], [1.29, 4.38, 1.78], [6.24, 5.82, 0.01], [0.24, 8.36, 5.13], [9.45, 1.46, 3.72], [10.95, 8.94, 1.77], [5.57, 2.38, 7.17], [6.35, 5.73, 5.62], [7.93, 0.11, 5.83], [3.78, 4.87, 5.78], [3.94, 7.39, 10.77], [8.88, 5.19, 3.55], [2.52, 5.76, 9.22], [9.61, 8.57, 7.63], [1.26, 3.71, 10.25], [5.05, 4.96, 8.58], [10.19, 1.91, 9.46], [9.29, 5.79, 6.23], [7.2, 10.3, 2.72], [5.7, 8.56, 0.69], [1.05, 4.87, 5.29], [3.05, 5.47, 3.46], [9.75, 9.17, 10.79], [9.34, 9.65, 3.54], [0.34, 7.62, 9.56], [5.22, 4.06, 3.74], [8.42, 2.32, 7.51], [10.64, 4.51, 8.61], [5.25, 1.0, 1.76], [10.18, 3.31, 2.18], [11.19, 5.88, 0.07], [0.74, 0.04, 3.38], [3.65, 10.11, 0.7], [2.81, 3.2, 8.06], [3.41, 2.77, 2.48], [5.86, 1.31, 4.63], [1.84, 7.82, 0.81], [4.58, 6.74, 2.15], [1.47, 10.24, 10.67], [2.49, 8.57, 3.18], [8.06, 3.57, 9.78], [7.66, 1.0, 9.57], [1.09, 2.54, 3.82], [1.03, 1.79, 1.08], [0.55, 6.31, 7.4], [3.26, 9.75, 6.18], [4.24, 7.46, 4.95], [0.01, 6.55, 2.92], [9.98, 3.52, 5.2]], "Si": [[8.64, 2.19, 9.11], [7.01, 10.81, 10.06]]}}, "density": {"method": "The volume that VASP's r²SCAN+rVV10 gave after the learned potential's quench.", "known_error": "It was 4% from the measured density (root mean square) in 45 oxide glasses and dense films.", "g_per_cm3": 4.36}, "thermal_conductivity": {"method": "Calculated by the harmonic theory of Allen and Feldman, in r²SCAN+rVV10 without spin, by our plane-wave PAW DFT code. That relaxed the cell's atoms again at its volume, to 0.003 eV/Å, and found its force constants by perturbation theory, at 500 eV and Γ. They were interpolated to 4×4×4 wavevectors, with the long-ranged forces of the Born charges. A mode's diffusivity sums its couplings to the others by the heat flux, and we gave that sum's delta function a Gaussian's standard deviation of 1.1 meV, which is four spacings of the lower half of the modes. The modes have Bose–Einstein statistics, and the structure is frozen at every temperature. Anharmonicity, the long free paths of sound waves, any electrons' heat and a film's interfaces are left out.", "known_error": "It usually reads low, and it failed its check on films. For about 55 bulk oxide glasses at room temperature, it gave a median 0.8 of the measured value, and 0.65 to 1.1 for eight in ten. About a quarter of those were measured as diffusivities, which we multiplied by our own heat capacities. For 19 oxide and nitride films the median was 0.8 too, but that range was 0.5 to 1.6, and it predicted the changes between one laboratory's films no better than assuming none. In–Zn and In–Ga–Zn oxides read 0.45 to 0.75, and no oxide of Hf or Zr could be checked. Other temperatures are nearly unchecked, and the cold values can be much lower still, as Si₃N₄'s was at 100 K.", "cautions": ["Some of these results are doubtful; see the notes after them."], "at_300_k_w_per_m_k": 0.775, "along_x_y_and_z_at_300_k_w_per_m_k": [0.839, 0.768, 0.719], "by_temperature_w_per_m_k": {"100 K": 0.413, "150 K": 0.553, "200 K": 0.651, "250 K": 0.723, "300 K": 0.775, "400 K": 0.845, "500 K": 0.886, "600 K": 0.911}, "notes_on_the_results": {"cautions": ["In this cell, some interpolated modes away from Γ are imaginary, and are left out."]}}, "dielectric_response": {"method": "Perturbation theory in r²SCAN+rVV10 by our DFT code, on a shifted 2×2×2 mesh, with the ions' part from the harmonic modes at Γ. One soft mode can dominate that part in a cell.", "known_error": "These weren't themselves checked against measurements. In 356 oxide cells both constants were a median 2% above those of a method in VASP, whose static constant erred by about 25% against measured oxides. That one was 1.6 to 1.8 times too high for five of nine films with much La or Zr, and only 0.4 to 0.6 of the four highest measured constants, those of Nb₂O₅, SrTa₂O₆, LaLuO₃ and a bismuth borate.", "electronic_dielectric_constant": 4.32, "static_dielectric_constant": 21.6, "mean_born_charges_e": {"Ga": 3.62, "Nb": 6.02, "O": -2.39, "Si": 4.07}}, "run_times": ["r²SCAN+rVV10 relaxation, perturbation theory with a field and Allen–Feldman sums in our DFT code (100 atoms): 575 s on 16 vCPUs (AMD EPYC)."]}